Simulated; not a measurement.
{"formula": "Ti6Co7Al16", "space_group": "Fm-3m", "property": "phonon-limited electrical resistivity", "method": {"name": "An attempt at harmonic phonons and their coupling to the electrons by linear response in r²SCAN, without spin–orbit coupling", "program": "dft", "known_error": "In our tests, several metals that have been made had an imaginary phonon in PBEsol, and of the 48 that didn't, three had one in r²SCAN."}, "notes": ["The run wasn't on the structure given, but on the one to which it relaxes again in r²SCAN without moments.", "The remaining notes are on the crystal's structure and ground state.", "r²SCAN puts the magnetic metals Cr, Fe and Co too low in energy beside many of their compounds, so one that has been made can seem unstable, most of all where that element is among its competing phases."], "caution": "The crystal's structure or ground state is in some doubt; see the notes after the results.", "values": {"resistivity_300K_microohm_cm": null}, "structure": {"cell": {"a": 11.686}, "sites": [["Ti", "24e", 0.3094, 0, 0], ["Co", "4a", 0, 0, 0], ["Co", "24d", 0, 0.25, 0.25], ["Al", "32f", 0.1186, 0.1186, 0.1186], ["Al", "32f", 0.338, 0.338, 0.338]], "relaxed_in": "r²SCAN", "starting_structure": "a calculated one from the Materials Project"}, "ground_state": {"method": "r²SCAN", "program": "dft", "energy_above_hull_meV_per_atom": 23, "magnetic_order": "ferrimagnetic"}, "notes_on_the_results": {"notes": ["No value is given. The ground state has moments, which a run in PBEsol didn't keep, and this calculation is of the crystal without them.", "In r²SCAN it has an imaginary harmonic phonon, of 9.8i meV at q = (1, 0, 0) in the reciprocal axes of the cell that is given. The crystal may distort, or be held by its atoms' own motion, or the functional may be wrong. In that phonon, Ti has 70% of the atoms' mean square displacement, Al 16% and Co 14%. Of the mean square motion between Ti and its nearest neighbours (Al), nearly all is across the bonds.", "The remaining notes are on the crystal's structure and ground state.", "DFT often gives a metal weak moments that the real one lacks, so this one's may not be real."]}, "run_times": {"this_property": ["r²SCAN single point (29 atoms, 3×3×3 k-mesh): 7 s on 4 vCPUs (AMD EPYC).", "r²SCAN single point (29 atoms, 6×6×6 k-mesh): 6 s on 16 vCPUs (AMD EPYC).", "r²SCAN relaxation (29 atoms, 5×5×5 k-mesh, 5 steps): 8 s on 16 vCPUs (AMD EPYC).", "r²SCAN DFPT electron–phonon coupling with its ground state, Boltzmann resistivity and Eliashberg equations, stopped early after an imaginary phonon (29 atoms, 108 k-points, 4-point q-mesh): 4.1 min on 60 vCPUs (AMD EPYC).", "Together these used 4.1 vCPU-hours."]}}